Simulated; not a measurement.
{"formula": "HoN", "space_group": "Fm-3m", "property": "the band gap in LAK, TASK, mTASK or HLE17, semilocal stand-ins for a hybrid", "method": {"name": "a meta-GGA made for gaps, starting from the crystal as relaxed in r²SCAN", "program": "VASP 6.6.1", "settings": {"functional": "LAK"}, "run_in": "LAK", "in_general": "Each meta-GGA is self-consistent on the ground state's structure and magnetic order, without spin–orbit coupling. In our tests against measured gaps, mean errors for s–p semiconductors and wide-gap insulators were: TASK +0.1 and −0.5 eV, mTASK +0.4 and +0.5, LAK −0.2 and −2.4, HLE17 −0.3 and −1.7, and r²SCAN −0.6 and −2.5. All were low for oxides with empty d shells, and TASK averaged −0.7 in oxides and fluorides. VASP gives the levels, and our own scripts find the band edges. Any check in GPAW calls Libxc through a wrapper of our own for LAK and HLE17, and makes some of its PAW files afresh.", "caveats": ["Our PAW files hold the 4f electrons of Ho in the core, as those of a trivalent ion, so its 4f moments and levels are left out unless a method treats that shell by name."]}, "values": {"band_gap_in_LAK_in_eV": 0.64, "excess_of_the_least_direct_gap_over_the_band_gap_in_LAK_in_eV": 0.4}, "structure": {"cell": {"a": 4.85}, "sites": [["Ho", "4a", 0, 0, 0], ["N", "4b", 0.5, 0.5, 0.5]], "relaxed_in": "r²SCAN", "starting_structure": "a measured one from the Crystallography Open Database"}, "notes_on_the_results": {"notes": ["Band gap in LAK, by VASP, on the structure that r²SCAN gave: 0.64 eV, indirect, from Γ to X. The least direct gap is 1.04 eV, at X.", "Band gap in r²SCAN itself, by our DFT code in the ground state: 0.41 eV, indirect, from Γ to X."]}, "run_times": {"this_calculation": ["VASP, LAK ground state and band-edge search (2 atoms, 9×9×9 k-mesh): 60 s on 16 vCPUs (AMD EPYC)."]}}